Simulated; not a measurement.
{"material": "amorphous Ta₂O₅", "defect": "S in place of Ta", "method": "These results are calculated by density functional theory, in the hybrid HSE06 unless a key names another functional. The film is modelled by 6 periodic cells, with no surface, which were chosen from 8 for a low energy and a wide gap. First the learned potential PET-MAD-S 1.6 quenched them from the melt at about 70 K/ps, with springs to keep hot anions from pairing. r²SCAN then aged each by keeping whichever of over 100 local disturbances lowered it, and r²SCAN+rVV10 relaxed it to zero stress. Plain r²SCAN then relaxed its atoms once more. Each site is a random Ta atom of a cell. The film only relaxes about the defect, and isn't melted or annealed with it, so an impurity that was there during growth may be bonded otherwise. Our plane-wave PAW DFT code relaxed each charge at fixed volume and spin, first in r²SCAN (500 eV) from distorted starts and from the neighbouring charges' structures, and then in HSE06 (450 eV) from the best of those, at Γ. Spin–orbit coupling and zero-point motion are left out. Charged cells have Kumagai and Oba's correction, and vertical levels that of Gake et al., both in our own code, with the film's dielectric constants from perturbation theory in r²SCAN, at Γ in one to three of its cells.", "known_error": "In our tests, mostly on vacancies, H and main-group guests in oxides and nitrides, a site's thermodynamic level in HSE06 moved by 0.05 eV in VASP at the same structures (root mean square), by 0.2 in a cell four times as large, and by 0.2 with 60% more starts, which moved a mean of six sites by 0.1. Most hardly moved, and a few by 1 eV or more. Those starts moved HSE06's vertical levels by 0.4 eV, and formation energies in both HSE06 and r²SCAN by 0.2, apart from two sites in Si₃N₄. Where we compared them, HSE06's gaps of such cells lay from about 1.5 eV under measured ones (SiO₂ and AlN) to about 1 over (Nb₂O₅), so whether a level near an edge is in a real film's gap isn't settled.", "check_against_measurements": "In HSE06, eleven vertical levels in amorphous oxides were 0.9 eV from measured absorption, photoemission and detrapping energies (root mean square), which misses our bar of 0.6, though an absorption also has the attraction that these leave out. The error in a change was 1.2 eV, against 2.1 for predicting none. HSE06's thermodynamic levels in two silicate glasses failed against redox potentials in melts: under 80% of pairs were in order, and changes were worse than predicting none. A melt compensates each charge and these cells don't, and the errors follow the defect's charge, by about 1 eV for each unit.", "definitions": "A level is the Fermi level at which two relaxed charges are equal in energy, whatever barrier lies between them. A vertical level keeps the atoms of its first charge, and has no attraction between electron and hole. Each method's edges are its own highest filled and lowest empty levels of the same cell with nothing added. They can be tail states, and they and the film's own traps can lie on the miscoordinated atoms that a fast quench leaves. U is the level at which a charge gains an electron less that at which it loses one. It is given only at sites where every carrier is on or beside the defect, and the spin on the S changes in both steps with no bond between anions made or broken, so its mean needn't be the difference of the mean levels. A carrier counts as spread if under about half of it lies in a sphere of 15 atoms' volume. So small a cell can't hold a shallow, hydrogen-like state. A state with no unpaired electron is spin-restricted. Each method has its own state of each charge, which is the lowest that it found, except that one with a spread carrier has to be 0.7 eV lower to count, and one with a carrier trapped elsewhere 0.5 eV. Charges that weren't tried can be lower, as the film itself can trap further carriers. A bond is any contact within 0.45 Å of the covalent radii's sum that no third atom bridges at over 80°. Formation energies have the Fermi level at the method's own valence edge, and exchange atoms with orthorhombic S₈ and bcc Ta. They leave out what the glass itself gained, where undoing the defect shows a gain. If the S held all the change, its formal valence would be the charge plus 5. An atom's spin or share is that in its Voronoi cell.", "charges_tried": ["+1", "0", "−1"], "site": "2 of 6", "place_angstrom": [0.26, 1.14, 5.36], "bonds_of_the_Ta_that_was_there_in_r2scan": "O at 1.85, O at 1.97, O at 1.98, O at 1.99, O at 2.04, O at 2.15 Å", "the_host_cells_atoms_by_number_of_bonds_in_r2scan": {"O": {"2": 39, "3": 36}, "Ta": {"5": 3, "6": 19, "7": 7, "8": 1}}, "structure_before_relaxing_made_from_the_r2scan_host": {"lattice_angstrom": [[10.972, 0.326, 0.178], [0.326, 10.692, 0.306], [0.178, 0.302, 11.403]], "positions_angstrom": {"O1": [9.12, 1.11, 5.41], "O2": [6.64, 9.66, 9.04], "O3": [6.94, 6.23, 7.43], "O4": [2.41, 11.3, 6.2], "O5": [-0.69, 6.85, 5.86], "O6": [0.71, 10.57, 8.87], "O7": [4.7, 2.61, 10.35], "O8": [5.0, 7.22, 8.99], "O9": [5.05, 10.96, 4.93], "O10": [4.13, 5.21, 5.41], "O11": [1.78, 2.2, 9.85], "O12": [7.24, 2.14, 0.61], "O13": [6.12, 8.64, 3.87], "O14": [2.3, 6.56, 7.61], "O15": [3.1, 6.68, 10.69], "O16": [1.21, -0.17, 0.06], "O17": [9.2, 5.9, 4.28], "O18": [11.85, 8.94, 10.78], "O19": [10.72, 2.73, 11.84], "O20": [6.11, 3.66, 3.48], "O21": [3.36, 7.73, 4.37], "O22": [10.75, 1.38, 3.61], "O23": [0.74, 7.41, 3.54], "O24": [1.09, 4.45, 0.43], "O25": [10.9, 8.22, 8.24], "O26": [6.83, 5.93, 4.72], "O27": [7.34, 10.65, 6.46], "O28": [9.76, 2.86, 9.66], "O29": [2.49, 4.42, 9.53], "O30": [5.36, 8.13, 11.57], "O31": [5.08, 6.54, 2.51], "O32": [4.83, 9.87, 7.11], "O33": [9.37, 0.71, 1.64], "O34": [8.5, 4.32, 6.14], "O35": [7.92, 8.31, 6.05], "O36": [9.06, 9.84, 4.25], "O37": [0.17, 4.16, 8.31], "O38": [1.68, 2.04, 1.8], "O39": [10.62, 2.53, 6.91], "O40": [9.73, 5.13, 11.0], "O41": [7.64, 4.14, 8.94], "O42": [5.32, 7.67, 6.09], "O43": [-1.21, 10.54, 10.7], "O44": [2.3, 7.06, 1.43], "O45": [9.37, 5.84, 7.84], "O46": [1.03, 5.11, 5.94], "O47": [9.27, 8.24, 10.52], "O48": [0.05, 4.51, 2.79], "O49": [8.17, 2.11, 7.61], "O50": [3.13, 0.96, 8.37], "O51": [4.05, 9.06, 2.14], "O52": [7.53, 6.54, 10.31], "O53": [1.52, 9.93, 2.88], "O54": [2.13, 5.14, 3.78], "O55": [3.35, 3.11, 3.4], "O56": [2.87, 3.1, 7.06], "O57": [10.34, 6.9, 1.13], "O58": [4.72, 1.64, 1.7], "O59": [1.23, 2.74, 4.7], "O60": [5.44, 5.37, 10.97], "O61": [3.26, 9.29, 9.56], "O62": [6.61, 10.23, 1.36], "O63": [3.38, 4.55, 1.39], "O64": [5.05, 10.72, 10.9], "O65": [4.38, 2.5, 5.35], "O66": [4.72, 4.62, 8.47], "O67": [7.19, 1.25, 9.94], "O68": [7.52, 7.62, 1.45], "O69": [7.94, 5.13, 1.75], "O70": [11.21, 10.17, 6.13], "O71": [0.66, 6.06, 9.71], "O72": [6.82, 1.14, 3.43], "O73": [8.72, 3.01, 3.49], "O74": [9.09, 10.19, 8.16], "O75": [5.35, 1.66, 7.69], "Ta76": [2.46, 8.34, 2.86], "Ta77": [4.45, 6.31, 12.17], "Ta78": [7.82, 4.61, 3.48], "Ta79": [5.12, 9.08, 9.89], "Ta80": [0.24, 5.82, 4.24], "Ta81": [0.33, 6.09, 7.58], "Ta82": [2.77, 3.79, 5.21], "Ta83": [5.98, 8.61, 1.94], "Ta84": [0.95, 6.64, -0.04], "Ta85": [8.39, 6.34, 6.15], "Ta86": [1.78, 3.88, 2.24], "Ta87": [0.42, 0.71, 1.55], "Ta88": [5.6, 1.16, 0.05], "Ta89": [11.29, 4.23, 10.46], "Ta90": [8.83, 1.56, -0.27], "Ta91": [9.37, 9.85, 6.15], "Ta92": [8.78, 6.74, 11.74], "Ta93": [8.68, 1.03, 3.46], "Ta94": [10.26, 9.46, 9.58], "Ta95": [5.11, 2.06, 3.51], "Ta96": [3.45, 2.87, 8.94], "Ta97": [7.32, 11.47, 8.37], "Ta98": [3.45, 6.04, 8.92], "Ta99": [6.5, 5.53, 9.11], "Ta100": [6.09, 9.38, 5.7], "Ta101": [3.84, 0.93, 6.44], "Ta102": [4.97, 6.63, 4.59], "Ta103": [2.15, 10.82, 9.91], "Ta104": [9.28, 3.69, 7.79], "S105": [0.26, 1.14, 5.36]}}, "gap_in_hse06_ev": 4.84, "gap_in_r2scan_ev": 3.73, "levels": [{"charges": "+1/0", "above_valence_edge_in_hse06_ev": 4.33, "below_conduction_edge_in_hse06_ev": 0.51, "above_valence_edge_in_r2scan_ev": 3.28}, {"charges": "0/−1", "above_valence_edge_in_hse06_ev": 1.69, "below_conduction_edge_in_hse06_ev": 3.15, "above_valence_edge_in_r2scan_ev": 1.02}, {"charges": "+1/−1", "above_valence_edge_in_hse06_ev": 3.01, "below_conduction_edge_in_hse06_ev": 1.83, "above_valence_edge_in_r2scan_ev": 2.15}], "vertical_levels": [{"from_charge": "0", "to_charge": "+1", "above_valence_edge_in_hse06_ev": -0.12, "below_conduction_edge_in_hse06_ev": 4.96, "notes_on_hse06": ["Here it lies within the valence band."]}, {"from_charge": "0", "to_charge": "−1", "above_valence_edge_in_hse06_ev": 3.43, "below_conduction_edge_in_hse06_ev": 1.42}, {"from_charge": "−1", "to_charge": "0", "above_valence_edge_in_hse06_ev": 0.31, "below_conduction_edge_in_hse06_ev": 4.54}], "u_by_charge_in_hse06_ev": {"0": -2.64}, "states_in_hse06": [{"charge": "+1", "unpaired_electrons": 0, "lowest_of_the_charges_tried_at_fermi_levels": "below 3.01 eV", "formation_energy_in_r2scan_ev": 5.82, "correction_included_in_hse06_ev": -0.12, "bonds_of_the_added_S": "O at 1.46, O at 1.46, O at 1.47, O at 1.50 Å", "unpaired_electrons_tried_in_either_method": [0], "starts": {"HSE06": 1, "r²SCAN": 9}, "largest_force_ev_per_angstrom": 0.013, "relaxed_positions_of_atoms_that_moved_over_0.15_angstrom": {"O1": [8.81, 1.45, 5.48], "O2": [6.38, 9.8, 9.02], "O3": [6.72, 6.27, 7.43], "O4": [2.9, 12.16, 5.94], "O5": [-1.2, 7.07, 5.27], "O6": [0.61, 10.7, 8.78], "O7": [4.6, 2.64, 10.46], "O8": [4.86, 7.18, 9.27], "O9": [5.04, 10.93, 4.71], "O10": [4.2, 4.85, 5.3], "O11": [1.74, 2.14, 9.68], "O13": [6.68, 8.91, 3.79], "O15": [3.09, 6.65, 11.09], "O16": [1.53, -0.03, -0.04], "O17": [9.52, 5.34, 3.95], "O18": [11.91, 9.32, 10.68], "O19": [10.72, 2.59, 11.71], "O20": [6.22, 3.61, 3.37], "O21": [3.15, 6.71, 3.78], "O22": [10.82, 1.79, 4.39], "O23": [0.57, 7.55, 3.79], "O24": [1.23, 3.91, 0.46], "O25": [10.94, 8.49, 7.62], "O26": [7.03, 5.93, 4.56], "O27": [6.65, 10.94, 6.6], "O30": [5.28, 8.19, 11.74], "O31": [5.49, 6.51, 2.45], "O32": [4.53, 9.66, 6.82], "O33": [9.53, 0.66, 1.72], "O34": [8.49, 4.52, 6.24], "O35": [7.52, 8.37, 6.26], "O36": [9.82, 10.02, 4.46], "O37": [0.04, 4.29, 8.37], "O38": [1.42, 2.01, 2.14], "O39": [10.75, 0.24, 6.22], "O40": [9.97, 5.27, 10.95], "O41": [7.68, 4.41, 9.02], "O42": [5.04, 7.62, 5.52], "O43": [-1.3, 10.42, 10.7], "O44": [2.0, 7.85, 1.52], "O45": [9.37, 6.21, 7.76], "O46": [0.72, 5.63, 6.06], "O47": [9.6, 8.05, 10.08], "O48": [0.92, 5.41, 2.42], "O49": [8.07, 2.33, 7.67], "O50": [3.06, 0.95, 8.17], "O51": [4.23, 8.94, 2.75], "O52": [7.46, 6.77, 10.26], "O53": [1.37, 10.01, 2.86], "O54": [1.44, 4.03, 4.28], "O55": [3.45, 2.9, 3.42], "O56": [2.89, 3.5, 7.21], "O57": [10.35, 7.16, 0.99], "O59": [-0.41, 2.28, 6.51], "O60": [5.64, 5.26, 11.15], "O63": [3.55, 4.71, 1.73], "O64": [4.87, 10.75, 10.97], "O65": [4.83, 2.47, 5.43], "O66": [4.61, 4.73, 8.74], "O68": [7.7, 7.74, 1.28], "O69": [8.02, 5.19, 1.53], "O70": [12.84, 9.28, 5.33], "O71": [1.11, 6.45, 9.67], "O72": [6.97, 0.98, 3.4], "O73": [8.8, 2.92, 3.13], "O74": [8.84, 10.34, 8.33], "O75": [5.2, 1.83, 7.94], "Ta76": [2.51, 8.47, 3.31], "Ta77": [4.7, 6.31, 12.21], "Ta78": [7.88, 4.56, 3.22], "Ta79": [5.04, 9.14, 10.01], "Ta81": [0.34, 6.23, 7.8], "Ta82": [2.95, 3.32, 5.34], "Ta83": [6.18, 8.6, 2.02], "Ta84": [1.03, 7.17, 0.09], "Ta85": [8.14, 6.52, 6.17], "Ta86": [1.97, 3.85, 2.25], "Ta87": [0.55, 0.61, 1.37], "Ta89": [11.37, 4.05, 10.51], "Ta91": [10.98, 9.04, 5.55], "Ta92": [8.88, 6.82, 11.54], "Ta94": [10.19, 9.65, 9.36], "Ta98": [3.18, 6.06, 9.15], "Ta99": [6.33, 5.7, 9.17], "Ta101": [4.19, 0.83, 6.45], "Ta102": [4.91, 6.23, 4.37], "Ta103": [2.13, 10.79, 9.76], "Ta104": [9.13, 3.93, 7.91], "S105": [-0.69, 1.22, 5.55]}}, {"charge": "0", "unpaired_electrons": 1, "carriers": "on or beside the defect", "formation_energy_in_r2scan_ev": 9.1, "bonds_of_the_added_S": "O at 1.47, O at 1.47, O at 1.48 Å", "atoms_with_most_spin": [{"atom": "S105", "spin": 0.43}, {"atom": "O59", "spin": 0.16, "from_the_added_atom_angstrom": 1.5, "bonds": "S at 1.47, Ta at 2.24 Å"}, {"atom": "O39", "spin": 0.15, "from_the_added_atom_angstrom": 1.5, "bonds": "S at 1.47, Ta at 2.19 Å"}, {"atom": "O1", "spin": 0.11, "from_the_added_atom_angstrom": 1.5, "bonds": "S at 1.48, Ta at 2.11 Å"}], "unpaired_electrons_tried_in_either_method": [1], "starts": {"HSE06": 1, "r²SCAN": 16}, "largest_force_ev_per_angstrom": 0.026, "relaxed_positions_of_atoms_that_moved_over_0.15_angstrom": {"O1": [9.19, 1.7, 5.36], "O2": [6.36, 9.71, 9.02], "O3": [6.72, 6.23, 7.44], "O4": [2.89, 12.14, 5.93], "O5": [-1.16, 7.08, 5.17], "O6": [0.58, 10.69, 8.76], "O7": [4.57, 2.61, 10.49], "O8": [4.85, 7.15, 9.26], "O9": [5.04, 10.93, 4.7], "O10": [4.18, 4.86, 5.42], "O11": [1.7, 2.1, 9.72], "O13": [6.78, 8.98, 3.77], "O15": [3.11, 6.61, 11.08], "O17": [9.55, 5.26, 3.92], "O18": [11.89, 9.24, 10.61], "O21": [3.3, 6.6, 3.68], "O22": [10.76, 1.71, 3.38], "O23": [0.65, 7.51, 3.77], "O24": [1.17, 3.99, 0.48], "O25": [11.06, 8.56, 7.53], "O26": [7.12, 5.94, 4.62], "O27": [6.61, 10.91, 6.61], "O29": [2.35, 4.31, 9.61], "O30": [5.3, 8.17, 11.75], "O31": [5.59, 6.46, 2.43], "O32": [4.5, 9.62, 6.78], "O33": [9.41, 0.5, 1.58], "O34": [8.7, 4.63, 6.44], "O35": [7.51, 8.4, 6.27], "O36": [9.88, 10.05, 4.52], "O37": [-0.1, 4.34, 8.41], "O38": [1.93, 1.97, 1.73], "O39": [11.04, 0.29, 6.11], "O40": [9.93, 5.25, 10.95], "O41": [7.64, 4.32, 9.03], "O42": [5.1, 7.59, 5.39], "O43": [-1.35, 10.37, 10.6], "O44": [2.05, 7.79, 1.49], "O45": [9.4, 6.64, 7.78], "O46": [0.69, 5.58, 6.06], "O47": [9.62, 8.03, 10.07], "O48": [0.97, 5.38, 2.46], "O50": [3.02, 0.9, 8.2], "O51": [4.32, 8.88, 2.74], "O52": [7.46, 6.74, 10.22], "O54": [1.41, 3.92, 4.28], "O55": [3.49, 2.94, 3.47], "O56": [2.87, 3.44, 7.24], "O57": [10.38, 7.11, 0.99], "O58": [4.92, 1.65, 1.76], "O59": [-0.25, 2.23, 6.83], "O60": [5.66, 5.25, 11.16], "O63": [3.58, 4.66, 1.69], "O64": [4.84, 10.73, 10.99], "O65": [4.83, 2.45, 5.49], "O66": [4.6, 4.68, 8.76], "O68": [7.74, 7.77, 1.24], "O69": [7.98, 5.22, 1.47], "O70": [12.95, 9.2, 5.29], "O71": [1.11, 6.41, 9.67], "O72": [7.05, 1.12, 3.59], "O73": [8.62, 2.96, 3.01], "O74": [8.82, 10.25, 8.24], "O75": [5.18, 1.75, 7.97], "Ta76": [2.6, 8.39, 3.28], "Ta77": [4.72, 6.29, 12.23], "Ta78": [7.86, 4.6, 3.17], "Ta79": [5.0, 9.1, 10.05], "Ta80": [0.19, 5.67, 4.17], "Ta81": [0.32, 6.21, 7.8], "Ta82": [2.96, 3.31, 5.37], "Ta83": [6.23, 8.59, 2.03], "Ta84": [1.05, 7.12, 0.07], "Ta85": [8.2, 6.61, 6.25], "Ta86": [2.04, 3.79, 2.27], "Ta87": [0.59, 0.71, 1.56], "Ta89": [11.36, 4.05, 10.57], "Ta90": [8.82, 1.4, -0.21], "Ta91": [11.08, 9.0, 5.53], "Ta92": [8.89, 6.81, 11.51], "Ta93": [8.93, 1.03, 3.38], "Ta94": [10.19, 9.61, 9.3], "Ta95": [5.31, 1.96, 3.59], "Ta98": [3.17, 6.02, 9.15], "Ta99": [6.33, 5.67, 9.16], "Ta100": [6.02, 9.3, 5.53], "Ta101": [4.16, 0.79, 6.47], "Ta102": [5.01, 6.08, 4.36], "Ta103": [2.06, 10.74, 9.81], "Ta104": [9.08, 3.7, 8.0], "S105": [-0.37, 1.34, 5.66]}}, {"charge": "−1", "unpaired_electrons": 0, "carriers": "on or beside the defect", "lowest_of_the_charges_tried_at_fermi_levels": "above 3.01 eV", "formation_energy_in_r2scan_ev": 10.12, "correction_included_in_hse06_ev": 0.2, "bonds_of_the_added_S": "O at 1.52, O at 1.53, O at 1.55 Å", "unpaired_electrons_tried_in_either_method": [0, 2], "starts": {"HSE06": 1, "r²SCAN": 27}, "largest_force_ev_per_angstrom": 0.022, "relaxed_positions_of_atoms_that_moved_over_0.15_angstrom": {"O1": [9.26, 1.72, 5.32], "O2": [6.31, 9.68, 9.0], "O3": [6.72, 6.24, 7.46], "O4": [2.89, 12.13, 5.93], "O5": [-1.17, 7.16, 5.22], "O6": [0.58, 10.68, 8.81], "O7": [4.55, 2.61, 10.49], "O8": [4.84, 7.13, 9.29], "O9": [5.04, 10.95, 4.68], "O10": [4.13, 4.86, 5.44], "O11": [1.71, 2.1, 9.73], "O13": [6.79, 8.99, 3.77], "O15": [3.1, 6.61, 11.11], "O17": [9.52, 5.36, 3.91], "O18": [11.87, 9.21, 10.63], "O20": [6.05, 3.89, 3.51], "O21": [3.3, 6.62, 3.7], "O22": [10.75, 1.85, 3.27], "O23": [0.64, 7.55, 3.79], "O24": [1.14, 4.06, 0.49], "O25": [11.07, 8.56, 7.61], "O26": [7.11, 5.96, 4.66], "O27": [6.57, 10.9, 6.61], "O29": [2.35, 4.3, 9.62], "O30": [5.29, 8.16, 11.76], "O31": [5.59, 6.46, 2.44], "O32": [4.46, 9.61, 6.74], "O33": [9.42, 0.54, 1.58], "O34": [8.75, 4.67, 6.48], "O35": [7.48, 8.42, 6.29], "O36": [9.93, 10.09, 4.45], "O37": [-0.1, 4.36, 8.41], "O38": [1.95, 2.01, 1.64], "O39": [10.89, 0.22, 6.2], "O40": [9.91, 5.27, 10.95], "O41": [7.63, 4.28, 9.02], "O42": [5.1, 7.57, 5.38], "O43": [-1.37, 10.4, 10.6], "O44": [2.02, 7.83, 1.51], "O45": [9.39, 6.69, 7.81], "O46": [0.67, 5.61, 6.06], "O47": [9.57, 8.06, 10.1], "O48": [0.97, 5.42, 2.47], "O49": [7.97, 2.18, 7.54], "O50": [3.0, 0.89, 8.19], "O51": [4.31, 8.89, 2.76], "O52": [7.44, 6.72, 10.24], "O53": [1.68, 10.06, 2.84], "O54": [1.4, 3.96, 4.28], "O55": [3.46, 2.93, 3.47], "O56": [2.82, 3.43, 7.24], "O57": [10.35, 7.11, 1.0], "O58": [4.93, 1.68, 1.76], "O59": [-0.39, 2.11, 6.98], "O60": [5.64, 5.21, 11.16], "O62": [6.52, 10.2, 1.24], "O63": [3.56, 4.69, 1.72], "O64": [4.81, 10.71, 10.99], "O65": [4.82, 2.46, 5.49], "O66": [4.59, 4.67, 8.75], "O67": [7.0, 1.19, 9.93], "O68": [7.73, 7.79, 1.25], "O69": [7.94, 5.25, 1.47], "O70": [12.95, 9.22, 5.32], "O71": [1.1, 6.39, 9.69], "O72": [7.05, 1.19, 3.58], "O73": [8.58, 3.04, 3.01], "O74": [8.79, 10.25, 8.26], "O75": [5.14, 1.75, 7.97], "Ta76": [2.58, 8.41, 3.29], "Ta77": [4.73, 6.28, 12.23], "Ta78": [7.83, 4.66, 3.18], "Ta79": [4.97, 9.08, 10.05], "Ta81": [0.31, 6.21, 7.81], "Ta82": [2.93, 3.31, 5.36], "Ta83": [6.21, 8.59, 2.04], "Ta84": [1.03, 7.1, 0.11], "Ta85": [8.22, 6.64, 6.28], "Ta86": [2.02, 3.81, 2.28], "Ta87": [0.61, 0.75, 1.56], "Ta89": [11.35, 4.08, 10.57], "Ta90": [8.84, 1.41, -0.17], "Ta91": [11.08, 9.09, 5.58], "Ta92": [8.86, 6.82, 11.51], "Ta93": [8.97, 1.12, 3.44], "Ta94": [10.19, 9.61, 9.31], "Ta95": [5.31, 1.98, 3.59], "Ta98": [3.17, 6.02, 9.17], "Ta99": [6.34, 5.62, 9.16], "Ta100": [6.0, 9.29, 5.52], "Ta101": [4.15, 0.79, 6.46], "Ta102": [5.0, 6.05, 4.36], "Ta104": [9.11, 3.61, 7.96], "S105": [-0.25, 1.37, 5.66]}}]}